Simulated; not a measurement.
{"formula": "ZrSiO4", "space_group": "I4_1/amd", "property": "a dopant's or impurity's charge states, levels and formation energy", "of": {"defect": "interstitial Ta"}, "series": ["Guests between the atoms in ZrSiO4 (I4_1/amd)", "Ta between the atoms in different crystals"], "results": {"r²SCAN": {"method": {"name": "r²SCAN supercell at one k-point, searched from several starting structures in PBEsol, with more supplied afterwards, corrected for its size, and set against HSE06's band edges, with the energies of the states that are stable or nearly so from a larger supercell of 252 atoms", "program": "VASP 6.6.1 for the supercells and the alignment of the band edges, and our DFT code for the host's permittivities, gap in HSE06 and competing phases, with our own scripts for the search, the relaxations and the size correction", "known_error": "As it's run here, against 10 measured levels of interstitials (all in Si or Ge), this method was 0.08 eV off on average, or 7% of the gap (18% at worst), where guessing mid-gap is 27% off. Any that it didn't find in the gap (2) count as at its edge. That passed our mark. As it's run here, against 33 measured levels of 4d and 5d metals on a site (21 in Si or Ge), this method was 0.18 eV off on average, or 14% of the gap (35% at worst), and mostly too high, where guessing mid-gap is 26% off. Any that it didn't find in the gap (5) count as at its edge. That passed our mark. The tests of the method as it's run here weren't blind: the calculation, and our rules for which values count, were refined after results on those cases had been seen, though nothing was fitted to them. Formation energies were checked only for 8 interstitial 3d metals in Si, and were 0.43 eV (16%) from measured ones on average, and mostly too low.", "formation_energies": "They are VASP's, all lowered by 0.21 eV, which is our DFT code's difference from it on single points at a charge of +3, each with its own elements. That is because VASP's PAW files here are lighter. At a charge of +5 the shifted energy still lies about 0.11 eV above our DFT code's."}, "values": {"host_band_gap_in_HSE06_eV": 6.45, "stable_charges": null, "transition_levels": [{"charges": "+5/+3", "above_valence_band_eV": 3.13, "below_conduction_band_eV": 3.32}, {"charges": "+3/+2", "above_valence_band_eV": 3.64, "below_conduction_band_eV": 2.81}, {"charges": "+2/+1", "above_valence_band_eV": 4.42, "below_conduction_band_eV": 2.03}, {"charges": "+1/0", "above_valence_band_eV": 5.0, "below_conduction_band_eV": 1.45}, {"charges": "0/-1", "above_valence_band_eV": null, "below_conduction_band_eV": null}, {"charges": "-1/-2", "above_valence_band_eV": null, "below_conduction_band_eV": null}, {"charges": "-2/-3", "above_valence_band_eV": 5.96, "below_conduction_band_eV": 0.49}], "formation_energy_with_fermi_level_at_valence_band_top_eV": {"+5": -11.25, "+4": -7.82, "+3": -4.99, "+2": -1.35, "+1": 3.07, "0": 8.07, "-1": null, "-2": 19.42, "-3": 25.39, "-4": 32.26, "-5": 38.79}, "formation_energy_with_fermi_level_in_mid_gap_eV": 4.68, "growth_for_these_energies": {"favours_the_defect": "most", "chemical_potentials_from_elements_at_0_K_eV": {"Ta": -0.46}, "in_equilibrium_with": ["solid Ta₅Si₃ from the Materials Project", "solid Ta₂O₅ (structure by analogy)", "solid ZrO₂ from the Materials Project"]}, "unpaired_electrons": {"+5": 0, "+3": null, "+2": 1, "+1": null, "0": 1, "-1": 0, "-2": 1, "-3": 0}, "capture_of_a_carrier": {"charge_before": 4, "captures": "hole", "zero_phonon_line_eV": 3.43, "relaxation_energy_eV": 2.62, "mean_phonon_energy_meV": null, "huang_rhys_factor": null, "classical_barrier_to_nonradiative_capture_eV": null, "emission_peak_if_radiative_eV": null, "emission_width_at_300_K_eV": null}}, "bader_charges": {"method": "Bader's partition of r²SCAN's density in our DFT code, on VASP's structures and spins, in units of e. They are usually much smaller than formal charges.", "by_the_cell's_charge": {"+5": {"guest": 2.97, "nearest_neighbours": [{"element": "O", "count": 4, "mean_charge": -1.23, "in_the_perfect_crystal": -1.52}]}, "+3": {"guest": 2.25, "nearest_neighbours": [{"element": "O", "count": 6, "mean_charge": -1.49, "in_the_perfect_crystal": -1.52}]}, "+2": {"guest": 1.9, "nearest_neighbours": [{"element": "O", "count": 6, "mean_charge": -1.52, "in_the_perfect_crystal": -1.52}]}, "+1": {"guest": 1.58, "nearest_neighbours": [{"element": "O", "count": 6, "mean_charge": -1.53, "in_the_perfect_crystal": -1.52}]}, "0": {"guest": 1.22, "nearest_neighbours": [{"element": "Si", "count": 2, "mean_charge": 3.31, "in_the_perfect_crystal": 3.32}, {"element": "O", "count": 6, "mean_charge": -1.55, "in_the_perfect_crystal": -1.52}]}, "−2": {"guest": 0.83, "nearest_neighbours": [{"element": "Si", "count": 2, "mean_charge": 2.81, "in_the_perfect_crystal": 3.32}, {"element": "O", "count": 5, "mean_charge": -1.5, "in_the_perfect_crystal": -1.52}]}, "−3": {"guest": 0.62, "nearest_neighbours": [{"element": "Si", "count": 2, "mean_charge": 2.74, "in_the_perfect_crystal": 3.32}, {"element": "O", "count": 5, "mean_charge": -1.51, "in_the_perfect_crystal": -1.52}]}}}, "second_code": {"method": "Our DFT code repeated the stable states in r²SCAN as single points on VASP's structures and spins, with its own PAW files and its own energies of the elements. It then searched each for a lower electronic state, with the spin free and the atoms held. The structures, the band edges, any change in a larger supercell and any hydrogen-like estimate are taken from the first calculation, so those aren't checked.", "levels_above_valence_band": {"(+5/+3)": {"VASP_eV": 3.13, "dft_eV": 3.18, "difference_as_percent_of_the_gap": 0.8}, "(+3/+2)": {"VASP_eV": 3.64, "dft_eV": 3.67, "difference_as_percent_of_the_gap": 0.5}, "(+2/+1)": {"VASP_eV": 4.42, "dft_eV": 4.45, "difference_as_percent_of_the_gap": 0.5}, "(+1/0)": {"VASP_eV": 5.0, "dft_eV": 5.02, "difference_as_percent_of_the_gap": 0.3}, "(−2/−3)": {"VASP_eV": 5.96, "dft_eV": 5.95, "difference_as_percent_of_the_gap": -0.2}}, "formation_energy_from_the_elements_in_mid_gap": {"VASP_eV": 4.43, "dft_eV": 4.22, "difference_as_percent": -4.7}, "search_by_charge": {"+5": "It found no state more than 0.05 eV lower.", "+3": "It found no state more than 0.05 eV lower.", "+2": "It found no state more than 0.05 eV lower.", "+1": "It found no state more than 0.05 eV lower.", "0": "It found no state more than 0.05 eV lower.", "−2": "It found no state more than 0.05 eV lower.", "−3": "It found no state more than 0.05 eV lower."}}, "g0w0": {"method": "Our DFT code ran G₀W₀ from r²SCAN, without spin–orbit coupling, on the host's own cell, with a k-mesh of 3×3×3, and on the defect's closed shells, with the supercell's 96 sites and one k-point. A closed shell's quasiparticle gives the level with the atoms held, and our own code corrects that for the cell's size, taking its charge as a point. VASP's energy of the relaxation that follows is added where an electron leaves, and subtracted where one arrives. A level that takes several electrons at once is the mean of its steps. These levels weren't converged in the cell's size or checked against measurements, and a d or f level can depend strongly on the functional from which G₀W₀ starts.", "host's_gap_eV": 7.19, "levels": {"(+5/+3)": {"r²SCAN's_level_as_percent_of_HSE06's_gap": 48, "G₀W₀'s_level_above_its_valence_band_eV": 3.47, "as_percent_of_its_gap": 48, "steps": [{"from_charge": 5, "to_charge": 4, "G₀W₀'s_level_with_the_atoms_held_eV": 5.31, "r²SCAN's_relaxation_energy_in_the_first_supercell_eV": 0.82, "change_in_a_larger_supercell_eV": -0.67}, {"from_charge": 3, "to_charge": 4, "G₀W₀'s_level_with_the_atoms_held_eV": 2.26, "r²SCAN's_relaxation_energy_in_the_first_supercell_eV": 0.81, "change_in_a_larger_supercell_eV": 0.04}]}, "(+3/+2)": {"r²SCAN's_level_as_percent_of_HSE06's_gap": 56, "G₀W₀'s_level_above_its_valence_band_eV": 3.93, "as_percent_of_its_gap": 55, "steps": [{"from_charge": 3, "to_charge": 2, "G₀W₀'s_level_with_the_atoms_held_eV": 4.78, "r²SCAN's_relaxation_energy_in_the_first_supercell_eV": 0.85}]}, "(+2/+1)": {"r²SCAN's_level_as_percent_of_HSE06's_gap": 69, "G₀W₀'s_level_above_its_valence_band_eV": 4.73, "as_percent_of_its_gap": 66, "steps": [{"from_charge": 1, "to_charge": 2, "G₀W₀'s_level_with_the_atoms_held_eV": 3.8, "r²SCAN's_relaxation_energy_in_the_first_supercell_eV": 0.89, "change_in_a_larger_supercell_eV": 0.05}]}, "(+1/0)": {"r²SCAN's_level_as_percent_of_HSE06's_gap": 78, "G₀W₀'s_level_above_its_valence_band_eV": 5.3, "as_percent_of_its_gap": 74, "steps": [{"from_charge": 1, "to_charge": 0, "G₀W₀'s_level_with_the_atoms_held_eV": 6.05, "r²SCAN's_relaxation_energy_in_the_first_supercell_eV": 0.71, "change_in_a_larger_supercell_eV": -0.03}]}, "(−2/−3)": {"r²SCAN's_level_as_percent_of_HSE06's_gap": 92, "G₀W₀'s_level_above_its_valence_band_eV": 6.4, "as_percent_of_its_gap": 89, "steps": [{"from_charge": -3, "to_charge": -2, "G₀W₀'s_level_with_the_atoms_held_eV": 5.62, "r²SCAN's_relaxation_energy_in_the_first_supercell_eV": 0.74, "change_in_a_larger_supercell_eV": 0.04}]}}}}, "HSE06": {"method": {"name": "HSE06 supercell at one k-point, with the atoms relaxed from where r²SCAN left them after a search in PBEsol, and also from where the other hybrid did, and from the structures that were supplied afterwards, and corrected for its size, with r²SCAN's changes of energy in a larger supercell of 252 atoms", "program": "Our DFT code, after the semilocal runs in VASP 6.6.1, with our own scripts for the search, the relaxations and the size correction", "known_error": "As it's run here, against 9 measured levels of interstitials (all in Si or Ge), this method was 0.13 eV off on average, or 12% of the gap (28% at worst), where guessing mid-gap is 26% off. Any that it didn't find in the gap (2) count as at its edge. That missed our pass mark, since it lacked over a fifth of the levels. It gave no value for 1 more. As it's run here, against 33 measured levels of 4d and 5d metals on a site (21 in Si or Ge), this method was 0.12 eV off on average, or 10% of the gap (32% at worst), and mostly too high, where guessing mid-gap is 26% off. Any that it didn't find in the gap (6) count as at its edge. That passed our mark. The tests of the method as it's run here weren't blind: the calculation, and our rules for which values count, were refined after results on those cases had been seen, though nothing was fitted to them."}, "values": {"host_band_gap_eV": 6.46, "stable_charges": null, "transition_levels": [{"charges": "+5/+3", "above_valence_band_eV": 3.22, "below_conduction_band_eV": 3.24}, {"charges": "+3/+2", "above_valence_band_eV": 3.7, "below_conduction_band_eV": 2.75}, {"charges": "+2/+1", "above_valence_band_eV": 4.53, "below_conduction_band_eV": 1.92}, {"charges": "+1/0", "above_valence_band_eV": 5.14, "below_conduction_band_eV": 1.32}, {"charges": "0/-2", "above_valence_band_eV": null, "below_conduction_band_eV": null}, {"charges": "-2/-3", "above_valence_band_eV": 6.03, "below_conduction_band_eV": 0.43}]}}, "DD-RSH-CAM": {"method": {"name": "DD-RSH-CAM supercell at one k-point, with the atoms relaxed from where r²SCAN left them after a search in PBEsol, and also from where the other hybrid did, and from the structures that were supplied afterwards, and corrected for its size, with r²SCAN's changes of energy in a larger supercell of 252 atoms", "program": "Our DFT code, after the semilocal runs in VASP 6.6.1, with our own scripts for the search, the relaxations and the size correction", "known_error": "As it's run here, against 9 measured levels of interstitials (all in Si or Ge), this method was 0.23 eV off on average, or 20% of the gap (54% at worst), and mostly too high, where guessing mid-gap is 26% off. Any that it didn't find in the gap (2) count as at its edge. That missed our pass mark, since it lacked over a fifth of the levels. It gave no value for 1 more. As it's run here, against 31 measured levels of 4d and 5d metals on a site (21 in Si or Ge), this method was 0.17 eV off on average, or 13% of the gap (32% at worst), and mostly too high, where guessing mid-gap is 25% off. Any that it didn't find in the gap (6) count as at its edge. That passed our mark. It gave no value for 2 more. The tests of the method as it's run here weren't blind: the calculation, and our rules for which values count, were refined after results on those cases had been seen, though nothing was fitted to them."}, "values": {"host_band_gap_eV": 8.0, "stable_charges": null, "transition_levels": [{"charges": "+5/+3", "above_valence_band_eV": 4.31, "below_conduction_band_eV": 3.69}, {"charges": "+3/+2", "above_valence_band_eV": 4.72, "below_conduction_band_eV": 3.28}, {"charges": "+2/+1", "above_valence_band_eV": 5.67, "below_conduction_band_eV": 2.33}, {"charges": "+1/0", "above_valence_band_eV": 6.21, "below_conduction_band_eV": 1.79}, {"charges": "0/-2", "above_valence_band_eV": null, "below_conduction_band_eV": null}, {"charges": "-2/-3", "above_valence_band_eV": 7.2, "below_conduction_band_eV": 0.8}, {"charges": "-3/-5", "above_valence_band_eV": 7.85, "below_conduction_band_eV": 0.15}]}}}, "agreement": "This defect has no settled list of stable charges in r²SCAN, HSE06 or DD-RSH-CAM, so the functionals aren't compared on those, or on whether it has donor or acceptor levels. Of the levels that can be compared, (+5/+3) differs most: r²SCAN, HSE06 and DD-RSH-CAM put it 49%, 50% and 54% of the way up their gaps, and differ by 5% of the gap. Levels that aren't settled in r²SCAN, HSE06 and DD-RSH-CAM are left out of this comparison, and may differ more. These results aren't independent: they share the structures that were supplied, the hybrids otherwise start from r²SCAN's structures and spins, or from each other's, and try no other charge, and r²SCAN takes HSE06's band edges.", "formation_energy_from_the_elements_in_mid_gap": {"about": "The guest comes from its element at 0 K, and any atom that it replaces returns to its own, so no compound limits their chemical potentials. The Fermi level is in the middle of HSE06's gap, and each method has its own lowest charge there. The elements have r²SCAN's structures and magnetic orders in each method, but for weak moments and moves worth under 0.05 eV, and any change that r²SCAN found in a larger supercell is added in each. Unless it's noted otherwise, the r²SCAN and rev-vdW-DF2 values are VASP's, shifted by our DFT code's difference from it on single points in r²SCAN. The HSE06 value comes from the same code and supercells as its levels, with no dispersion forces. The rev-vdW-DF2 value comes from single points in VASP on r²SCAN's structures and spins, at each charge within 0.5 eV of the lowest in r²SCAN. HSE06's and rev-vdW-DF2's formation energies haven't been checked against measurements. The shift of VASP's values is 0.21 eV downwards.", "r²SCAN": {"program": "VASP, shifted towards our DFT code", "charge": 3, "energy_eV": 4.22}, "HSE06": {"no_value": "It isn't settled in this method."}, "rev-vdW-DF2": {"program": "VASP, shifted towards our DFT code", "charge": 3, "energy_eV": 4.38}, "agreement": {"on_the_sign": "they agree", "spread_eV": 0.16, "spread_as_percent_of_the_mean_size": 4}}, "explaining_quantities": {"about": "These are for the first supercell, and the charges that came out stable, except those whose energy is only an estimate. Each functional relaxes from the last one's structure, and stops once it's predicted to gain under 8 meV more (16 in r²SCAN, after its first step), so distances may be a few hundredths of an Å off its own minimum, or still the last one's. One k-point can split bonds that should be equal, by as much as 6% for a soft centre in a narrow gap, and so a splitting of that size doesn't show a real distortion. A guest's move off its site may be false too. Orbitals are Kohn–Sham ones at the supercell's one k-point, which misses the band edges, and count from that functional's own valence-band top with no correction for the cell's charge, so they aren't transition levels. The nearest atoms needn't all be bonded.", "host_band_edges_on_r²SCAN's_structure_with_the_mean_potentials_aligned": {"r²SCAN": {"valence_band_top_eV": 0.0, "conduction_band_bottom_eV": 5.23}, "HSE06": {"valence_band_top_eV": -0.82, "conduction_band_bottom_eV": 5.63}}, "host_static_permittivity_in_r²SCAN_principal_values": [11.9, 12.6, 12.6], "r²SCAN": {"moments_and_shares": "within VASP's atomic spheres", "by_charge": {"+5": {"is_settled": false, "nearest_atoms_Å": {"O": [1.85, 1.85, 1.93, 1.93]}, "largest_move_of_a_host_atom_Å": 1.78, "the_cell's_moment_μB": 0, "highest_filled_orbital": {"eV": -0.03, "percent_on_the_guest": 0}, "lowest_empty_orbital": {"eV": 4.72, "percent_on_the_guest": 68}}, "+3": {"is_settled": false, "nearest_atoms_Å": {"O": [2.01, 2.03, 2.05, 2.09, 2.15, 2.23, 2.49]}, "largest_move_of_a_host_atom_Å": 0.64, "the_cell's_moment_μB": 0, "highest_filled_orbital": {"eV": 2.62, "percent_on_the_guest": 52}, "lowest_empty_orbital": {"eV": 3.74, "percent_on_the_guest": 58}}, "+2": {"is_settled": false, "nearest_atoms_Å": {"O": [2.09, 2.09, 2.12, 2.12, 2.13, 2.13]}, "largest_move_of_a_host_atom_Å": 0.44, "the_cell's_moment_μB": 1, "moment_on_the_guest_μB": 0.54, "highest_filled_orbital": {"eV": 3.09, "percent_on_the_guest": 62}, "lowest_empty_orbital": {"eV": 4.2, "percent_on_the_guest": 45}}, "+1": {"is_settled": false, "nearest_atoms_Å": {"O": [2.14, 2.14, 2.15, 2.15, 2.18, 2.19], "Si": [2.63, 2.64]}, "largest_move_of_a_host_atom_Å": 0.55, "the_cell's_moment_μB": 0, "highest_filled_orbital": {"eV": 3.48, "percent_on_the_guest": 50}, "lowest_empty_orbital": {"eV": 4.6, "percent_on_the_guest": 61}}, "0": {"is_settled": false, "nearest_atoms_Å": {"O": [2.18, 2.18, 2.22, 2.22, 2.25, 2.26], "Si": [2.6, 2.6], "Zr": [2.72]}, "largest_move_of_a_host_atom_Å": 0.55, "the_cell's_moment_μB": 1, "moment_on_the_guest_μB": 0.63, "highest_filled_orbital": {"eV": 4.03, "percent_on_the_guest": 70}, "lowest_empty_orbital": {"eV": 5.07, "percent_on_the_guest": 1}}, "-2": {"is_settled": false, "nearest_atoms_Å": {"O": [2.2, 2.2, 2.22, 2.24, 2.3], "Si": [2.37, 2.58], "Zr": [2.7, 2.73]}, "largest_move_of_a_host_atom_Å": 0.83, "the_cell's_moment_μB": 1, "moment_on_the_guest_μB": 0.52, "highest_filled_orbital": {"eV": 3.83, "percent_on_the_guest": 41}, "lowest_empty_orbital": {"eV": 4.88, "percent_on_the_guest": 39}}, "-3": {"is_settled": false, "nearest_atoms_Å": {"O": [2.2, 2.2, 2.27, 2.27, 2.3], "Si": [2.36, 2.57], "Zr": [2.69, 2.71]}, "largest_move_of_a_host_atom_Å": 0.93, "the_cell's_moment_μB": 0, "highest_filled_orbital": {"eV": 4.09, "percent_on_the_guest": 49}, "lowest_empty_orbital": {"eV": 5.2, "percent_on_the_guest": 3}}}}, "HSE06": {"moments_and_shares": "Hirshfeld's and Voronoi's, in our DFT code", "by_charge": {"+5": {"is_settled": false, "nearest_atoms_Å": {"O": [1.84, 1.84, 1.92, 1.92]}, "largest_move_of_a_host_atom_Å": 1.79, "the_cell's_moment_μB": 0, "highest_filled_orbital": {"eV": -0.02, "percent_on_the_guest": 0}, "lowest_empty_orbital": {"eV": 6.05, "percent_on_the_guest": 45}}, "+3": {"is_settled": false, "nearest_atoms_Å": {"O": [2.01, 2.02, 2.04, 2.08, 2.15, 2.22, 2.49]}, "largest_move_of_a_host_atom_Å": 0.65, "the_cell's_moment_μB": 0, "highest_filled_orbital": {"eV": 3.06, "percent_on_the_guest": 41}, "lowest_empty_orbital": {"eV": 5.09, "percent_on_the_guest": 41}}, "+2": {"is_settled": false, "nearest_atoms_Å": {"O": [2.07, 2.07, 2.11, 2.11, 2.12, 2.13]}, "largest_move_of_a_host_atom_Å": 0.42, "the_cell's_moment_μB": 1, "moment_on_the_guest_μB": 0.56, "highest_filled_orbital": {"eV": 3.58, "percent_on_the_guest": 50}, "lowest_empty_orbital": {"eV": 5.46, "percent_on_the_guest": 30}}, "+1": {"is_settled": false, "nearest_atoms_Å": {"O": [2.12, 2.13, 2.14, 2.15, 2.16, 2.17], "Si": [2.62, 2.63]}, "largest_move_of_a_host_atom_Å": 0.53, "the_cell's_moment_μB": 0, "highest_filled_orbital": {"eV": 4.1, "percent_on_the_guest": 41}, "lowest_empty_orbital": {"eV": 5.98, "percent_on_the_guest": 37}}, "0": {"is_settled": false, "nearest_atoms_Å": {"O": [2.16, 2.17, 2.2, 2.2, 2.24, 2.25], "Si": [2.59, 2.59]}, "largest_move_of_a_host_atom_Å": 0.53, "the_cell's_moment_μB": 1, "moment_on_the_guest_μB": 0.68, "highest_filled_orbital": {"eV": 4.57, "percent_on_the_guest": 55}, "lowest_empty_orbital": {"eV": 6.18, "percent_on_the_guest": 3}}, "-2": {"is_settled": false, "nearest_atoms_Å": {"O": [2.19, 2.2, 2.22, 2.22, 2.28], "Si": [2.38, 2.59], "Zr": [2.7, 2.71]}, "largest_move_of_a_host_atom_Å": 0.83, "the_cell's_moment_μB": 1, "moment_on_the_guest_μB": 0.6, "highest_filled_orbital": {"eV": 4.43, "percent_on_the_guest": 34}, "lowest_empty_orbital": {"eV": 6.11, "percent_on_the_guest": 27}}, "-3": {"is_settled": false, "nearest_atoms_Å": {"O": [2.19, 2.2, 2.25, 2.27, 2.29], "Si": [2.35, 2.58], "Zr": [2.7, 2.71]}, "largest_move_of_a_host_atom_Å": 0.92, "the_cell's_moment_μB": 0, "highest_filled_orbital": {"eV": 4.63, "percent_on_the_guest": 37}, "lowest_empty_orbital": {"eV": 6.26, "percent_on_the_guest": 5}}}}, "DD-RSH-CAM": {"moments_and_shares": "Hirshfeld's and Voronoi's, in our DFT code", "by_charge": {"+5": {"is_settled": false, "nearest_atoms_Å": {"O": [1.83, 1.83, 1.92, 1.92]}, "largest_move_of_a_host_atom_Å": 1.8, "the_cell's_moment_μB": 0, "highest_filled_orbital": {"eV": -0.02, "percent_on_the_guest": 0}, "lowest_empty_orbital": {"eV": 7.58, "percent_on_the_guest": 44}}, "+3": {"is_settled": false, "nearest_atoms_Å": {"O": [2.0, 2.01, 2.04, 2.09, 2.15, 2.22]}, "largest_move_of_a_host_atom_Å": 0.64, "the_cell's_moment_μB": 0, "highest_filled_orbital": {"eV": 3.57, "percent_on_the_guest": 43}, "lowest_empty_orbital": {"eV": 6.66, "percent_on_the_guest": 38}}, "+2": {"is_settled": false, "nearest_atoms_Å": {"O": [2.07, 2.08, 2.1, 2.11, 2.12, 2.12]}, "largest_move_of_a_host_atom_Å": 0.41, "the_cell's_moment_μB": 1, "moment_on_the_guest_μB": 0.58, "highest_filled_orbital": {"eV": 4.13, "percent_on_the_guest": 39}, "lowest_empty_orbital": {"eV": 7.0, "percent_on_the_guest": 28}}, "+1": {"is_settled": false, "nearest_atoms_Å": {"O": [2.12, 2.13, 2.13, 2.14, 2.16, 2.16], "Si": [2.63, 2.64]}, "largest_move_of_a_host_atom_Å": 0.5, "the_cell's_moment_μB": 0, "highest_filled_orbital": {"eV": 4.73, "percent_on_the_guest": 42}, "lowest_empty_orbital": {"eV": 7.57, "percent_on_the_guest": 27}}, "0": {"is_settled": false, "nearest_atoms_Å": {"O": [2.16, 2.16, 2.19, 2.2, 2.25, 2.26], "Si": [2.61, 2.61], "Zr": [2.68, 2.69]}, "largest_move_of_a_host_atom_Å": 0.52, "the_cell's_moment_μB": 1, "moment_on_the_guest_μB": 0.76, "highest_filled_orbital": {"eV": 5.09, "percent_on_the_guest": 33}, "lowest_empty_orbital": {"eV": 7.63, "percent_on_the_guest": 2}}, "-2": {"is_settled": false, "nearest_atoms_Å": {"O": [2.17, 2.18, 2.21, 2.22, 2.28], "Si": [2.38, 2.59], "Zr": [2.69]}, "largest_move_of_a_host_atom_Å": 0.83, "the_cell's_moment_μB": 1, "moment_on_the_guest_μB": 0.67, "highest_filled_orbital": {"eV": 5.09, "percent_on_the_guest": 32}, "lowest_empty_orbital": {"eV": 7.65, "percent_on_the_guest": 23}}, "-3": {"is_settled": false, "nearest_atoms_Å": {"O": [2.17, 2.19, 2.24, 2.27, 2.28], "Si": [2.36, 2.59], "Zr": [2.7]}, "largest_move_of_a_host_atom_Å": 0.9, "the_cell's_moment_μB": 0, "highest_filled_orbital": {"eV": 5.27, "percent_on_the_guest": 38}, "lowest_empty_orbital": {"eV": 7.7, "percent_on_the_guest": 6}}, "-5": {"is_settled": false, "nearest_atoms_Å": {"O": [2.2, 2.2, 2.28, 2.28], "Si": [2.37, 2.37], "Zr": [2.69, 2.69]}, "largest_move_of_a_host_atom_Å": 0.89, "the_cell's_moment_μB": 0, "highest_filled_orbital": {"eV": 5.33, "percent_on_the_guest": 36}, "lowest_empty_orbital": {"eV": 8.01, "percent_on_the_guest": 0}}}}}, "structure": {"host": {"relaxed_in": "r²SCAN", "relaxed_by": "our DFT code", "origin_choice": 2, "cell": {"a": 6.623, "c": 5.988}, "sites": [["Zr", "4a", 0, 0.75, 0.125], ["Si", "4b", 0, 0.25, 0.375], ["O", "16h", 0, 0.066, 0.1958]], "starting_structure": "a measured one from the Crystallography Open Database"}, "defect_in_r²SCAN": {"supercell_vectors_Å": [[6.623, -6.623, 5.988], [6.623, 6.623, 5.988], [-6.623, -6.623, 5.988]], "the_16_nearest_atoms_from_the_guest_by_charge_Å": {"+5, not settled": [["O", -1.49, 1.02, -0.41], ["O", 1.49, 1.02, 0.42], ["O", 0.27, -0.44, -1.86], ["O", -0.27, -0.44, 1.86], ["O", -1.72, -1.51, -0.35], ["O", 1.73, -1.51, 0.35], ["Zr", -1.74, -0.22, -2.44], ["Zr", 1.75, -0.22, 2.45], ["O", 0.42, 3.08, -1.18], ["O", -0.41, 3.08, 1.18], ["Si", -2.91, -1.52, 0.74], ["Si", 2.91, -1.52, -0.74], ["O", 2.92, -0.43, -1.88], ["O", -2.92, -0.43, 1.89], ["Zr", -1.67, 3.1, -0.77], ["Zr", 1.67, 3.1, 0.77]], "+3, not settled": [["O", 0.64, -1.75, -0.75], ["O", -1.99, 0.38, 0.2], ["O", 0.58, 1.57, -1.18], ["O", 1.97, 0.34, 0.61], ["O", -0.22, 1.29, 1.71], ["O", -0.36, -1.6, 1.52], ["O", -1.36, -0.5, -2.03], ["Zr", -1.77, -1.95, -0.28], ["Si", 2.0, 1.74, -0.31], ["Si", -1.75, 1.68, 1.19], ["Zr", 1.91, -1.85, 1.26], ["Zr", -1.69, 1.69, -1.86], ["Si", 1.9, -1.77, -1.83], ["O", -1.68, 2.83, 0.08], ["O", 1.83, -0.48, -2.81], ["O", 1.94, 2.83, 0.84]], "+2, not settled": [["O", 0.43, 1.38, -1.51], ["O", -0.44, 1.39, 1.5], ["O", -2.08, 0.35, -0.24], ["O", 2.08, 0.34, 0.22], ["O", -0.45, -1.72, 1.17], ["O", 0.46, -1.71, -1.18], ["Si", -1.9, 1.66, 0.74], ["Si", 1.9, 1.66, -0.76], ["Zr", 1.81, -1.87, 0.8], ["Zr", -1.81, -1.87, -0.83], ["O", 1.68, -0.53, 2.64], ["O", -1.67, -0.53, -2.66], ["Zr", 1.76, 1.58, 2.26], ["Zr", -1.76, 1.58, -2.28], ["Si", -1.7, -1.77, 2.25], ["O", 1.78, 2.79, 0.35]], "+1, not settled": [["O", -0.52, 1.38, 1.55], ["O", 0.48, 1.37, -1.57], ["O", -0.48, -1.75, 1.15], ["O", 0.47, -1.74, -1.18], ["O", 2.17, 0.26, 0.12], ["O", -2.17, 0.27, -0.18], ["Si", 1.94, 1.58, -0.81], ["Si", -1.97, 1.59, 0.76], ["Zr", 1.77, -1.89, 0.8], ["Zr", -1.78, -1.89, -0.83], ["Zr", 1.69, 1.45, 2.18], ["Zr", -1.71, 1.46, -2.23], ["O", 1.71, -0.63, 2.65], ["O", -1.72, -0.62, -2.68], ["O", 1.79, 2.71, 0.32], ["O", -1.8, 2.72, -0.36]], "0, not settled": [["O", 2.16, 0.22, 0.12], ["O", -2.16, 0.22, -0.15], ["O", -0.47, -1.81, 1.18], ["O", 0.47, -1.81, -1.2], ["O", -0.55, 1.42, 1.66], ["O", 0.53, 1.41, -1.68], ["Si", 1.92, 1.55, -0.8], ["Si", -1.93, 1.55, 0.78], ["Zr", 1.75, -1.93, 0.78], ["Zr", -1.75, -1.93, -0.79], ["Zr", 1.65, 1.38, 2.16], ["Zr", -1.67, 1.39, -2.19], ["O", 1.72, -0.68, 2.66], ["O", 1.8, 2.68, 0.32], ["O", -1.72, -0.67, -2.67], ["O", -1.8, 2.68, -0.35]], "-2, not settled": [["O", -2.16, 0.26, -0.31], ["O", 2.18, 0.13, 0.3], ["O", -0.59, 1.43, 1.59], ["O", 0.46, -1.8, -1.25], ["O", -0.42, -1.97, 1.11], ["Si", 1.45, 1.55, -1.07], ["Si", -1.94, 1.59, 0.64], ["Zr", 1.77, -1.92, 0.71], ["Zr", -1.75, -1.88, -0.93], ["Zr", 1.66, 1.38, 1.96], ["Zr", -1.49, 1.42, -2.24], ["O", 1.64, -0.67, 2.6], ["O", 1.73, 2.7, 0.13], ["O", 0.53, 2.19, -2.32], ["Si", -1.69, -1.9, 2.11], ["O", -1.71, -0.64, -2.8]], "-3, not settled": [["O", -2.16, 0.25, -0.29], ["O", 2.19, 0.11, 0.24], ["O", 0.46, -1.83, -1.25], ["O", -0.63, 1.43, 1.65], ["O", -0.4, -1.96, 1.14], ["Si", 1.42, 1.57, -1.06], ["Si", -1.92, 1.59, 0.65], ["Zr", 1.76, -1.91, 0.71], ["Zr", -1.73, -1.86, -0.94], ["Zr", 1.62, 1.36, 1.88], ["Zr", -1.37, 1.38, -2.14], ["O", 1.68, -0.67, 2.6], ["O", 1.81, 2.74, 0.1], ["O", 0.56, 2.3, -2.31], ["Si", -1.69, -1.9, 2.11], ["O", -1.75, -0.65, -2.81]]}}}, "notes": {"on all the methods": ["Charges from +5 to −5 were calculated, in a supercell of 96 atoms whose images lie 11.1 Å apart. There, at one mean-value k-point, away from Γ, VASP relaxed 169 defect structures with PBEsol, and then, with r²SCAN, the best at each charge that the defect held. A relaxation stops, often at its first step in the second functional, once it is predicted to gain under 4 meV more in the first or 8 meV in the second (16 after its first step), and that gain is counted. One that runs out of steps may have up to 50 meV left. The size correction (after Kumagai and Oba) uses a static permittivity of 11.9 to 12.6 by axis. Of the structures in PBEsol, 96 began from random places, at charges of +5, +4, +3, +2, +1, 0, −1, −2, −3 and −4, and six of these came to no usable end. Where PBEsol left other forms near the best there, the lowest few were relaxed in r²SCAN too. Last, 17 in PBEsol began from the best structure of a nearby charge. That stage, with its finds carried to nearby charges, lowered the first supercell's own state by 0.27 eV at +5. Since the first supercell's size can decide between close structures, one more of them, at a charge of +4, was relaxed in r²SCAN in a larger one too. No clearly lower state came of that. After all that, two more structures were supplied, since other runs of ours suggested a lower state or a further stable charge. At +5 there was one that we had relaxed from HSE06's structure in a first pass. At +5 there was one that we had reached by relaxations, at this charge or others, from a structure that our searches by DFT had found for another guest in this crystal. Each was relaxed in r²SCAN in the first supercell and, if it was sound there, in the larger one, which decides. That lowered r²SCAN's own state by 0.95 eV at +5. Each form that we had reached so was also tried in PBEsol at any nearby charge where it seemed promising, and only the best were supplied.", "But for what was supplied, only its likeliest places and some random ones were calculated, so a lower one may have been missed.", "A guest that takes a host atom's site, and leaves that atom between the others, can count as this defect too, but the search often misses such forms. The values aren't compared with those of the two as separate defects, which may cost less.", "Only the nearest neighbours are listed, so longer bonds may be left out.", "Every value leaves out spin–orbit coupling, which in r²SCAN hardly changes the host's gap. It is strong in the 5d shell of Ta, so any level or spin that involves that shell is less sure.", "The host was relaxed with its symmetry kept. On a coarser k-mesh that both codes took, VASP's gap with the supercell's PAW files differs from our DFT code's in HSE06 by +0.007 eV (+0.1%), and in DD-RSH-CAM by +0.024 eV (+0.3%).", "DD-RSH-CAM's share of exact exchange comes from the electronic permittivity in r²SCAN, and wasn't made self-consistent. Fitted to the screening in the random-phase approximation on r²SCAN's bands, its inverse range is 1.47 Å⁻¹.", "The search can still miss a lower structure. In 91 settled defects of a random sample, twelve further random starting structures at each charge that they held lowered the least energy at some Fermi level by over 0.1 eV in 11, in r²SCAN's first supercell. The median of those falls was 0.4 eV (17% of the gap), and the largest 1.9 eV. Counting unstable charges too, 27 of 424 states fell by over 0.1 eV. This record's values include no such further random structures.", "At a charge of +5, the stage with random starts replaced the search's earlier state, for a gain of under 0.5 eV. That earlier state didn't go on to any larger supercell or hybrid, where it could be the lower. ", "To scale any error here, 0.1 eV is 1.6% of this crystal's gap in HSE06. The tests and other runs of ours that the methods' notes cite mostly used earlier builds of the programs."], "on r²SCAN": ["Aligned by the mean electrostatic potential, HSE06's valence-band top lies 0.82 eV below r²SCAN's, and its conduction-band bottom 0.40 eV above r²SCAN's, whose gap is 5.23 eV with the supercell's settings. Unless it is said below, a deep level stays put while those edges move, so its depth changes by that edge's shift.", "With r²SCAN, VASP also relaxed the states that are stable or nearly so in a larger supercell, of 252 atoms whose images lie 14.5 Å apart, and corrected them likewise. That changed their energies by +0.63 eV at +5, −0.04 eV at +4, +0.01 eV at +3, 0.00 eV at +2, +0.05 eV at +1, +0.02 eV at 0, +0.03 eV at −1, −0.05 eV at −2 and −0.01 eV at −3. The results include those changes, while the structures are the first cell's. Any other charge takes the change of the nearest one that was repeated. Counting from the valence-band top, the first cell alone gave (+5/+3) at 3.44 eV; (+3/+2) at 3.64 eV; (+2/+1) at 4.37 eV; (+1/0) at 5.03 eV; (0/−2) at 5.71 eV; (−2/−3) at 5.92 eV. Not all of that is settled. A still larger cell might move (+5/+3) and the formation energy by up to as much again, either way.", "The level (+5/+3) takes more than one electron at once (negative U), and there the charge +4 lies 0.30 eV higher.", "At a charge of +3, it has 6 O at 2.01 to 2.23 Å. At a charge of +2, with one unpaired electron and 69% of the atoms' spin on one Ta, it has 6 O at 2.09 to 2.13 Å. At a charge of +1, it has 6 O at 2.14 to 2.19 Å. At a charge of +5, it has 4 O at 1.85 to 1.93 Å, and 2 Si atoms have moved 1.8 Å away from it. At a charge of 0, with one unpaired electron and 80% of the atoms' spin on one Ta, it has 6 O at 2.18 to 2.26 Å and 2 Si at 2.60 Å.", "At a charge of −5 it or the atoms near it can rearrange, but the best such structure that was found misses being stable by 0.51 eV where it comes nearest: it has 4 O at 2.21 to 2.30 Å, 2 Si at 2.35 Å and 2 Zr at 2.66 Å, and 2 O atoms have moved 0.9 Å away from it.", "From its element at 0 K, whatever else that would form, it costs 0.46 eV less.", "At a charge of +4 the defect can capture a hole from the valence-band top, which frees 3.43 eV. The atoms then move, by 23.3 amu^½ Å in mass-weighted distance, and give 2.62 eV to phonons, so the emission peaks at 0.81 eV. That relaxation includes its change of −0.65 eV from the first supercell to the larger one in r²SCAN, since that cell changed the two charges' energies unequally. Of the first supercell's 3.27 eV, 1.14 eV is the correction for the cell's size, mostly for the ions' polarisation beyond it. The motion and its forces are only those within the cell. Any error in HSE06's gap passes into these energies. So this capture's relaxation may include a step from one well to another, which one pair of parabolas doesn't describe, and no phonon energy, Huang–Rhys factor, barrier or width is given. This capture is at the level (+5/+4), 3.43 eV above the valence-band top and 3.02 eV below the conduction-band bottom. That isn't among the levels above, since the state at a charge of +4 misses being stable by 0.30 eV where it comes nearest. In that state, with one unpaired electron and 58% of the atoms' spin on one Ta, it has 6 O at 1.96 to 2.15 Å. This isn't the light of a transition within Ta's own d or f shells, which wasn't calculated. By these energies so much of what the capture frees goes to phonons that it would hardly give light, so its peak is only for information. The hole is taken from its band's edge, though by this method it first traps itself in this crystal, by 0.32 eV, which would lower the zero-phonon line by as much. In our tests of an earlier version of this method in GaN, emission peaks were 0.15 to 0.9 eV too low, or 4 to 26% of its gap.", "Where Ta has a partly filled d or f shell, its levels are less sure, since r²SCAN misplaces such a shell. The spin isn't settled, since in the first supercell, with two unpaired electrons the charge of +3 lies only about 0.12 eV higher than with none; and with two unpaired electrons the charge of +1 lies only about 0.15 eV higher than with none. At a charge of +5 the correction for the cell's size is 3.7 eV. It takes the charge as a point, and hasn't been tested here at so high a charge, so what rests on that state is less sure than usual.", "The closed shell at a charge of −1 came out unstable beside a stable open one, from whose structure it may not have been started. So a lower form or spin of it may have been missed, and its energy and levels aren't settled.", "These numbers aren't settled, and are only for information. The charges that came out stable are +5, +3, +2, +1, 0, −2 and −3. With the Fermi level at the valence-band top, the formation energy came out at 13.90 eV at a charge of −1. Counted from the valence-band top, the runs put the level (0/−2) at 5.68 eV.", "O₂ is taken as no richer than at 1000 K and 1 bar, and all else is at 0 K. With the Fermi level less than 2.25 eV above the valence-band top its energy is below zero, so it would form until it had pushed the Fermi level back.", "The size correction reaches 3.7 eV in the first supercell, so the energy at a charge of +5, +4, +3 and −5 is less sure. By this method, the last electron at a charge of −3 is bound hardly more deeply, if at all, than one that traps itself in the perfect crystal, which gains 0.57 eV with its self-interaction avoided. So it may belong or pass to the host, and that charge may not be stable. Its structure at a charge of −1, −2 and −3 isn't described here, and may differ by bonds that are broken or made. HSE06 often makes so wide a gap too narrow, by a few tenths of an eV or, in the widest, by over 2 eV, so levels may lie further from one edge or both than is given, and one just inside the true gap may be missed. The edges' error also passes into the formation energies of charged states, and of those with a shallow or localised carrier.", "The chemical potentials rest on energies at 0 K in r²SCAN, by our DFT code, of the elements, the host and any competing phases, each relaxed within its symmetry and searched for lower magnetic states in small cells. Those phases were picked from lists of known and predicted crystals by earlier calculations and learned potentials' estimates, so one may have been missed. Unmeasured cells that seem to be only the host with a little of the guest weren't counted."], "on HSE06": ["Our DFT code then relaxed the perfect cell and 18 of the defect's structures in HSE06, on the same lattice. The perfect cell's atoms moved by up to 0.01 Å, which gained 0.01 eV, and the defect's structures were given the same moves beforehand. The valence-band top and the gap of 6.46 eV are HSE06's by our DFT code for the crystal's own cell, whose atoms were relaxed likewise, but on a k-mesh and with its symmetry kept. That widened the gap by 0.01 eV.", "The study in r²SCAN has these doubts. The closed shell at a charge of −1 came out unstable beside a stable open one, from whose structure it may not have been started. So a lower form or spin of it may have been missed, and its energy and levels aren't settled. The hybrid started only from what was supplied, and from that study's structures and what those became in the other hybrid, so a level beside a charge of −1 isn't settled here either.", "At each structure's end our DFT code searched for a lower electronic state, with the net spin free. The atoms were held in that search, so it can miss a state that is lower only once they have moved. For the states that count it found none more than 0.03 eV lower.", "At a charge of +5 the defect was also relaxed from the structure and spin that it has in DD-RSH-CAM, which gave a lower state than it had until then. At a charge of −2 the defect was also relaxed from the structure and spin that it has in DD-RSH-CAM, which gave no clearly lower state that it holds tightly. Last, this hybrid relaxed the defect straight from each supplied structure. At +5 that gave the state that counts, whose gain on relaxing is from there.", "With r²SCAN, VASP also relaxed the states that are stable or nearly so in a larger supercell, of 252 atoms whose images lie 14.5 Å apart, and corrected them likewise. That changed their energies by +0.63 eV at +5, −0.04 eV at +4, +0.01 eV at +3, 0.00 eV at +2, +0.05 eV at +1, +0.02 eV at 0, +0.03 eV at −1, −0.05 eV at −2 and −0.01 eV at −3. HSE06 wasn't run in that cell, and its energies at those charges are given the same changes. A still larger cell might move a level by up to as much again, either way. Any other charge takes the change of the nearest one that was repeated.", "As the Fermi level rises through the gap, the defect's charge seems to go from +5 to +3, then +2, then +1, then 0, then −2, then −3. (+5/+3) lies 3.22 eV above the valence-band top and 3.24 eV below the conduction-band bottom. It takes more than one electron at once (negative U), and there the charge +4 lies 0.30 eV higher. (+3/+2) lies 3.70 eV above the valence-band top and 2.75 eV below the conduction-band bottom. (+2/+1) lies 4.53 eV above the valence-band top and 1.92 eV below the conduction-band bottom. (+1/0) lies 5.14 eV above the valence-band top and 1.32 eV below the conduction-band bottom. (0/−2) isn't settled, and came out 5.71 eV above the valence-band top and 0.75 eV below the conduction-band bottom. It takes more than one electron at once (negative U), and there the charge −1 lies 0.18 eV higher. (−2/−3) lies 6.03 eV above the valence-band top and 0.43 eV below the conduction-band bottom.", "Counting from the valence-band top, the study from r²SCAN's energies, in HSE06's gap of 6.45 eV on r²SCAN's structure, has (+5/+3) at 3.13 eV; (+3/+2) at 3.64 eV; (+2/+1) at 4.42 eV; (+1/0) at 5.00 eV; (0/−2) at 5.68 eV; (−2/−3) at 5.96 eV. Not all of that study's levels are settled.", "At a charge of +3, it has 6 O at 2.01 to 2.22 Å. At a charge of +2, with one unpaired electron and 56% of the atoms' spin on one Ta, it has 6 O at 2.07 to 2.13 Å. At a charge of +5, it has 4 O at 1.84 to 1.92 Å, and 2 Si atoms have moved 1.8 Å away from it. At a charge of +1, it has 6 O at 2.12 to 2.17 Å. At a charge of 0, with one unpaired electron and 68% of the atoms' spin on one Ta, it has 6 O at 2.16 to 2.25 Å and 2 Si at 2.59 Å.", "At a charge of −5 it can rearrange, but the best such structure that was found misses being stable by 0.51 eV where it comes nearest: it has 4 O at 2.20 to 2.28 Å, 2 Si at 2.36 Å and 2 Zr at 2.66 Å, and 2 O atoms have moved 0.9 Å away from it.", "The defect's own relaxation in HSE06 gained 0.03 eV at +5, 0.02 eV at +4, 0.02 eV at +3, 0.02 eV at +2, 0.03 eV at +1, 0.02 eV at 0, 0.08 eV at −1, 0.04 eV at −2, 0.05 eV at −3, 0.04 eV at −4 and 0.06 eV at −5.", "The following capture's numbers are only for information, and aren't settled, since one of its two states isn't counted as stable. At a charge of +4 the defect can capture a hole from the valence-band top, which frees 3.53 eV. The atoms then move, by 23.4 amu^½ Å in mass-weighted distance, and give 2.69 eV to phonons, so the emission peaks at 0.83 eV. That relaxation includes its change of −0.65 eV from the first supercell to the larger one in r²SCAN, since that cell changed the two charges' energies unequally. Of the first supercell's 3.34 eV, 1.11 eV is the correction for the cell's size, mostly for the ions' polarisation beyond it. The motion and its forces are only those within the cell. Any error in HSE06's gap passes into these energies. So this capture's relaxation may include a step from one well to another, which one pair of parabolas doesn't describe, and no phonon energy, Huang–Rhys factor, barrier or width is given. This capture is at the level (+5/+4), 3.53 eV above the valence-band top and 2.93 eV below the conduction-band bottom. That isn't among the levels above, since the state at a charge of +4 misses being stable by 0.30 eV where it comes nearest. In that state, with one unpaired electron and 51% of the atoms' spin on one Ta, it has 6 O at 1.95 to 2.14 Å.", "Where Ta has a partly filled d or f shell, its levels are less sure, since its starting structures and spins come mostly from semilocal functionals, and a hybrid too can misplace such a shell. At a charge of +5 the correction for the cell's size is 3.0 eV. It takes the charge as a point, and hasn't been tested here at so high a charge, so what rests on that state is less sure than usual.", "In the study in r²SCAN, the last electron at a charge of −3 is bound hardly more deeply, if at all, than one that traps itself in the perfect crystal, which gains 0.57 eV with its self-interaction avoided. So it may belong or pass to the host, and that charge may not be stable. HSE06 often makes so wide a gap too narrow, by a few tenths of an eV or, in the widest, by over 2 eV, so levels may lie further from one edge or both than is given, and one just inside the true gap may be missed."], "on DD-RSH-CAM": ["Our DFT code then relaxed the perfect cell and 18 of the defect's structures in DD-RSH-CAM, on the same lattice. The perfect cell's atoms moved by up to 0.01 Å, which gained 0.12 eV, and the defect's structures were given the same moves beforehand. The valence-band top and the gap of 8.00 eV are DD-RSH-CAM's by our DFT code for the crystal's own cell, whose atoms were relaxed likewise, but on a k-mesh and with its symmetry kept. That narrowed the gap by 0.01 eV. DD-RSH-CAM's share of exact exchange falls from 100% at short range to 26% at long range, which is the inverse of the crystal's electronic permittivity, and is half way between at 0.3 Å. Where a band edge is made of d levels whose shell isn't full, DD-RSH-CAM's gap can be far too wide: by 1 to 3 eV in the monoxides from MnO to NiO (Liu et al., 2020, J. Phys.: Condens. Matter 32, 015502). In our tests it is 0.7 eV too wide in TiO₂, whose shell is empty, and in LiCoO₂, whose cobalt has no moment, it is 6.5 eV where HSE06 gives 4.2.", "The study in r²SCAN has these doubts. The closed shell at a charge of −1 came out unstable beside a stable open one, from whose structure it may not have been started. So a lower form or spin of it may have been missed, and its energy and levels aren't settled. The hybrid started only from what was supplied, and from that study's structures and what those became in the other hybrid, so a level beside a charge of −1 isn't settled here either.", "At each structure's end our DFT code searched for a lower electronic state, with the net spin free. The atoms were held in that search, so it can miss a state that is lower only once they have moved. For the states that count it found none more than 0.03 eV lower.", "At a charge of +5 the defect was also relaxed from the structure and spin that it has in HSE06, which gave no clearly lower state that it holds tightly. At a charge of −2 the defect was also relaxed from the structure and spin that it has in HSE06, which gave no clearly lower state that it holds tightly. Last, this hybrid relaxed the defect straight from each supplied structure. At +5 that gave the state that counts, whose gain on relaxing is from there.", "With r²SCAN, VASP also relaxed the states that are stable or nearly so in a larger supercell, of 252 atoms whose images lie 14.5 Å apart, and corrected them likewise. That changed their energies by +0.63 eV at +5, −0.04 eV at +4, +0.01 eV at +3, 0.00 eV at +2, +0.05 eV at +1, +0.02 eV at 0, +0.03 eV at −1, −0.05 eV at −2 and −0.01 eV at −3. DD-RSH-CAM wasn't run in that cell, and its energies at those charges are given the same changes. A still larger cell might move a level by up to as much again, either way. Any other charge takes the change of the nearest one that was repeated.", "As the Fermi level rises through the gap, the defect's charge seems to go from +5 to +3, then +2, then +1, then 0, then −2, then −3, then −5. (+5/+3) lies 4.31 eV above the valence-band top and 3.69 eV below the conduction-band bottom. It takes more than one electron at once (negative U), and there the charge +4 lies 0.31 eV higher. (+3/+2) lies 4.72 eV above the valence-band top and 3.28 eV below the conduction-band bottom. (+2/+1) lies 5.67 eV above the valence-band top and 2.33 eV below the conduction-band bottom. (+1/0) lies 6.21 eV above the valence-band top and 1.79 eV below the conduction-band bottom. (0/−2) isn't settled, and came out 6.82 eV above the valence-band top and 1.17 eV below the conduction-band bottom. It takes more than one electron at once (negative U), and there the charge −1 lies 0.19 eV higher. (−2/−3) lies 7.20 eV above the valence-band top and 0.80 eV below the conduction-band bottom. (−3/−5) lies 7.85 eV above the valence-band top and 0.15 eV below the conduction-band bottom. It takes more than one electron at once (negative U), and there the charge −4 lies 0.28 eV higher.", "Counting from the valence-band top, the study from r²SCAN's energies, in HSE06's gap of 6.4 eV, has (+5/+3) at 3.13 eV; (+3/+2) at 3.64 eV; (+2/+1) at 4.42 eV; (+1/0) at 5.00 eV; (0/−2) at 5.68 eV; (−2/−3) at 5.96 eV. That puts (+5/+3) 3.32 eV, (+3/+2) 2.81 eV, (+2/+1) 2.03 eV, (+1/0) 1.45 eV, (0/−2) 0.77 eV and (−2/−3) 0.48 eV below HSE06's conduction-band bottom. Not all of that study's levels are settled.", "At a charge of +3, it has 6 O at 2.00 to 2.22 Å. At a charge of +2, with one unpaired electron and 59% of the atoms' spin on one Ta, it has 6 O at 2.07 to 2.12 Å. At a charge of +5, it has 4 O at 1.83 to 1.92 Å, and 2 Si atoms have moved 1.8 Å away from it. At a charge of +1, it has 6 O at 2.12 to 2.16 Å. At a charge of 0, with one unpaired electron and 68% of the atoms' spin on one Ta, it has 6 O at 2.16 to 2.26 Å and 2 Si at 2.61 Å.", "The defect's own relaxation in DD-RSH-CAM gained 0.17 eV at +5, 0.09 eV at +4, 0.08 eV at +3, 0.05 eV at +2, 0.09 eV at +1, 0.06 eV at 0, 0.16 eV at −1, 0.14 eV at −2, 0.14 eV at −3, 0.12 eV at −4 and 0.20 eV at −5.", "The following capture's numbers are only for information, and aren't settled, since one of its two states isn't counted as stable. At a charge of +4 the defect can capture an electron from the conduction-band bottom, which frees 4.00 eV. The atoms then move, by 1.9 amu^½ Å in mass-weighted distance, and give 0.91 eV to phonons, so the emission peaks at 3.09 eV. Of that relaxation, 0.31 eV is the correction for the cell's size, mostly for the ions' polarisation beyond it. The motion and its forces are only those within the cell. By the forces that set off that motion, the phonons' mean energy is 87 meV, and so the Huang–Rhys factor is 10. That makes the band 0.66 eV wide at half its height in the cold, and 0.69 eV at 300 K. The two states' parabolas cross 2.6 eV up, which is the classical barrier to capture without light. Any error in DD-RSH-CAM's gap passes into these energies. This capture is at the level (+4/+3), 4.00 eV above the valence-band top and 4.00 eV below the conduction-band bottom. That isn't among the levels above, since the state at a charge of +4 misses being stable by 0.31 eV where it comes nearest. In that state, with one unpaired electron and 53% of the atoms' spin on one Ta, it has 6 O at 1.94 to 2.13 Å.", "Where Ta has a partly filled d or f shell, its levels are less sure, since its starting structures and spins come mostly from semilocal functionals, and a hybrid too can misplace such a shell. That near the conduction-band bottom, and at so high a charge, (−3/−5) may not lie in the gap at all, given the error of the correction for the cell's size. At a charge of +5 the correction for the cell's size is 3.0 eV. It takes the charge as a point, and hasn't been tested here at so high a charge, so what rests on that state is less sure than usual.", "In the study in r²SCAN, the last electron at a charge of −3 and −5 is bound hardly more deeply, if at all, than one that traps itself in the perfect crystal, which gains 0.57 eV with its self-interaction avoided. So it may belong or pass to the host, and those charges may not be stable."]}, "run_times": ["HSE06 single point, with a search for lower states, in our DFT code (96 atoms): 385 s on 8 vCPUs (AMD EPYC).", "HSE06 relaxation, with a search for lower states, in our DFT code, 18 runs (96 to 97 atoms): 219 to 10,520 s each on 8 vCPUs (AMD EPYC, Intel Xeon).", "HSE06 band edges of the host in our DFT code (12 atoms): 14 s on 16 vCPUs (AMD EPYC).", "HSE06 relaxation of the host's own cell in our DFT code (12 atoms): 37 s on 8 vCPUs (Intel Xeon).", "HSE06 band edges of the host in our DFT code (12 atoms): 145 s on 8 vCPUs (Intel Xeon).", "DD-RSH-CAM single point, with a search for lower states, in our DFT code, 2 runs (96 to 97 atoms): 481 to 680 s each on 8 vCPUs (AMD EPYC).", "DD-RSH-CAM relaxation, with a search for lower states, in our DFT code, 19 runs (96 to 97 atoms): 500 to 12,977 s each on 8 vCPUs (AMD EPYC, Intel Xeon).", "DD-RSH-CAM band edges of the host in our DFT code (12 atoms): 18 s on 16 vCPUs (AMD EPYC).", "DD-RSH-CAM relaxation of the host's own cell in our DFT code (12 atoms): 68 s on 8 vCPUs (AMD EPYC).", "DD-RSH-CAM band edges of the host in our DFT code (12 atoms): 216 s on 8 vCPUs (Intel Xeon).", "HSE06 relaxation, with a search for lower states, in our DFT code, 2 runs (97 atoms): 21 to 25 s each on one H100.", "HSE06 single point, with a search for lower states, in our DFT code (97 atoms): 13 s on one H100.", "DD-RSH-CAM relaxation, with a search for lower states, in our DFT code (97 atoms): 37 s on one H100.", "HSE06 single point of a reference in our DFT code (1 atoms): 27 s on 8 vCPUs (AMD EPYC).", "r²SCAN single point, with a search for lower states, in our DFT code, 8 runs (96 to 97 atoms): 43 to 338 s each on 8 vCPUs (AMD EPYC, AMD EPYC 9755, Intel Xeon).", "r²SCAN single point of a reference in our DFT code (1 atoms): 4 s on 8 vCPUs (AMD EPYC).", "G₀W₀ of the host in our DFT code (12 atoms): 8 s on 16 vCPUs (AMD EPYC).", "G₀W₀ of a doped supercell in our DFT code, 5 runs (97 atoms): 166 to 455 s each on 16 vCPUs (AMD EPYC 9755, Intel Xeon)."]}